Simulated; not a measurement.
{"formula": "MnGa2MoO6", "space_group": "C2/c", "property": "altermagnetism and spin splitting", "method": {"name": "r²SCAN+U (U = 1.7 eV on Mn and 2.7 eV on Mo)", "program": "dft", "known_error": "Its classing of a given order agreed with a second analysis for all 137 antiferromagnets in our tests, so it is as sure as the calculated order and structure."}, "notes": ["These values belong to the calculated collinear order, which may well not be the real one, and another order would have others.", "In the calculated order, spins are opposed in all of the Mn–Mn pairs at 3.09 Å and in all of the Mn–Mo pairs at 3.16 Å. The real crystal's pattern can be another.", "The remaining notes are on the crystal's structure and ground state.", "The gap in r²SCAN+U may be too narrow, but a U on Mo or W can also open a gap in a crystal that is really a metal.", "r²SCAN+U can choose the wrong magnetic order, or give one to a crystal that really has none."], "caution": "The crystal's structure or ground state is in some doubt; see the notes after the results.", "structure": {"cell": {"a": 9.718, "b": 9.221, "c": 5.307, "beta": 99.38}, "sites": [["Mn", "4e", 0, 0.086, 0.25], ["Ga", "8f", 0.1902, 0.407, 0.3017], ["Mo", "4e", 0, 0.7288, 0.25], ["O", "8f", 0.1081, 0.2613, 0.0984], ["O", "8f", 0.118, 0.1021, 0.6354], ["O", "8f", 0.1359, 0.4219, 0.623]], "relaxed_in": "r²SCAN+U (U = 1.7 eV on Mn and 2.7 eV on Mo)", "starting_structure": "a calculated one from the Alexandria database"}, "values": {"is_altermagnet": false, "largest_spin_moment_within_a_sphere_μB": 4.23}, "ground_state": {"method": "r²SCAN+U", "program": "dft", "energy_above_hull_meV_per_atom": 56, "magnetic_order": "antiferromagnetic"}, "notes_on_the_results": {"notes": ["It isn't an altermagnet, since an inversion takes one spin's atoms to the other's, which makes the two spins' bands the same at every k-point. None of the orders that were searched is one.", "The remaining notes are on the crystal's structure and ground state.", "In rougher runs, whose k-points may differ, another magnetic order lies only 1.7 meV per Mn or Mo atom above the one that is given, and has a gap in r²SCAN+U that is about 0.4 eV narrower."]}}